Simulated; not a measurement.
{"series": "Permittivity and gap: perovskite CaTiO₃ with 1 M for Ti in 8 formula units, stress-free", "what_changes": "M", "about": "These values are gathered from the members' own records, and the series may have further members that aren't given here. A pair of members is compared in the methods that have both. The methods disagree on it if two put it in opposite orders, each by more than any stated margin, and it's otherwise too close to tell if one is within that margin. Signs are counted likewise. A percentage is null where the mean size is within the margin. Agreement between methods doesn't show that they're right.", "quantities": [{"quantity": "1000 over the mean static permittivity", "methods_and_checks": ["DFT in VASP at 0 K, in small ordered cells, from structures that the learned potential PET-MAD proposed. Each functional has its own relaxations. A ferroelectric cell's permittivity is that of one frozen domain. So a dopant or strain that makes it more polar can lower it here, and yet raise it at room temperature, by bringing the Curie point nearer. No such permittivity has a check against measurements. Of the checks against measurements that bear on such cells, r²SCAN+rVV10 passed 2 and missed 3, as the members' records say. It missed the check of changes with doping and alloying. A doped cell is one arrangement in one shape of cell, either of which can decide the sign of a change. Undoped CaTiO₃'s permittivity in r²SCAN+rVV10 is about 290 to 590 along its axes, against a measured 170 at room temperature (quoted by Železný and others)."]}, {"quantity": "the permittivity between fields of ±1 MV/cm along the most polarisable axis", "methods_and_checks": ["DFT in VASP at 0 K, in small ordered cells, from structures that the learned potential PET-MAD proposed. Each functional has its own relaxations. Of the checks against measurements that bear on such cells, r²SCAN+rVV10 passed none and missed 1, as the members' records say. A doped cell is one arrangement in one shape of cell, either of which can decide the sign of a change."], "agreement": {"margin": 4.4, "all methods": {"on_each_pair's_order": {"agree": 15, "disagree": 5, "too_close_to_tell": 1}}, "PBEsol against r²SCAN+rVV10": {"on_each_pair's_order": {"agree": 21, "disagree": 0}, "mean_difference": 9.43, "mean_absolute_difference_as_percent_of_the_mean_size": 6.8}}}, {"quantity": "the gap, in eV", "methods_and_checks": ["DFT in VASP at 0 K, in small ordered cells, from structures that the learned potential PET-MAD proposed. Each functional has its own relaxations, but for the hybrids and any G₀W₀, which are on the r²SCAN+rVV10 structures. Of the checks against measurements that bear on such cells, HSE06 passed 1 and missed none, as the members' records say. A doped cell is one arrangement in one shape of cell, either of which can decide the sign of a change."], "agreement": {"margin": 0.02, "all methods": {"on_each_pair's_order": {"agree": 5, "disagree": 5, "too_close_to_tell": 11}}, "PBEsol against r²SCAN+rVV10": {"on_each_pair's_order": {"agree": 14, "disagree": 0, "too_close_to_tell": 7}, "mean_difference": -0.363, "mean_absolute_difference_as_percent_of_the_mean_size": 12.6}, "HSE06 against r²SCAN+rVV10": {"on_each_pair's_order": {"agree": 15, "disagree": 1, "too_close_to_tell": 5}, "mean_difference": 1.19, "mean_absolute_difference_as_percent_of_the_mean_size": 41.3}, "dielectric-dependent hybrid against r²SCAN+rVV10": {"on_each_pair's_order": {"agree": 14, "disagree": 1, "too_close_to_tell": 6}, "mean_difference": 1.2, "mean_absolute_difference_as_percent_of_the_mean_size": 41.6}}}]}